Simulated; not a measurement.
{"formula": "Ti3TeO8", "space_group": "P1", "property": "Seebeck coefficient against doping and temperature", "of": {"carriers": "holes"}, "method": {"name": "Boltzmann equation at a constant relaxation time, on HSE06's bands with spin–orbit coupling, as our own script fitted them to its levels and r²SCAN's", "program": "The DFT code and BoltzTraP2 26.3.1", "known_error": "In our only tests with gaps over 1 eV in r²SCAN, on three oxides and TiCoSb, whose gaps reach 2.2 eV, it fell short of all 14 measured coefficients, typically by a third."}, "notes": ["BoltzTraP2 interpolated the bands from 350 k-points that symmetry leaves distinct, and misses further points near the edges by about 1 meV.", "Each mass is that of one parabolic band with as many holes and the same conductivity or Seebeck coefficient.", "While one sign of carrier conducts, the coefficient depends on how the relaxation time changes with energy, and not on its length. The second set of values has scattering in proportion to the density of states, which in doped crystals missed measurements by more, nearly always falling short, and sometimes had the wrong sign.", "The highest power factor is sought among the dopings of 10¹⁷ to 10²¹ per cm³ that give the coefficient the carriers' own sign, and leave the Fermi level within 0.5 eV of the gap.", "Doping only moves the Fermi level in the static crystal's bands, which is crude at 10²¹ per cm³. Phonon drag and polarons are left out, and whether the crystal can be so doped or so heated isn't calculated.", "The remaining notes are on the crystal's structure and ground state.", "In a wide-gap oxide of Ti, V, Nb, Ta, Mo or W, the gap in r²SCAN is typically 0 to 15% below the measured edge of absorption, by our tests."], "caution": "Some of these results are doubtful; see the notes after them.", "structure": {"cell": {"a": 5.385, "b": 5.452, "c": 7.682, "alpha": 84.19, "beta": 85.38, "gamma": 76.59}, "sites": [["Ti", "1a", 0, 0, 0], ["Ti", "1a", 0.1795, 0.4974, 0.7524], ["Ti", "1a", 0.4777, 1.0038, 0.2561], ["Te", "1a", 0.7536, 0.4003, 0.4919], ["O", "1a", 0.0982, 0.1935, 0.8117], ["O", "1a", 0.0973, 0.678, 0.9435], ["O", "1a", 0.1498, 0.0395, 0.1947], ["O", "1a", 0.5214, 0.4858, 0.6837], ["O", "1a", 0.4903, 0.2165, 0.4125], ["O", "1a", 0.6211, 0.6725, 0.3305], ["O", "1a", 0.6591, 0.0794, 0.0567], ["O", "1a", 0.971, 0.624, 0.5826]], "relaxed_in": "r²SCAN", "starting_structure": "a calculated one from the Alexandria database"}, "values": {"net_doping_per_cm3": [1e+18, 1e+19, 1e+20, 1e+21], "seebeck_coefficient_microvolt_per_K": {"300 K": [742, 544, 345, 146], "600 K": [773, 575, 376, 171], "900 K": [781, 583, 384, 178]}, "seebeck_coefficient_with_scattering_by_density_of_states_microvolt_per_K": {"300 K": [729, 531, 335, 153], "600 K": [776, 578, 379, 176], "900 K": [785, 586, 387, 182]}, "seebeck_coefficient_by_axis_microvolt_per_K": {"best conducting": {"300 K": [746, 547, 349, 149], "600 K": [774, 576, 376, 171], "900 K": [781, 582, 383, 177]}, "second": {"300 K": [719, 520, 322, 122], "600 K": [764, 565, 366, 166], "900 K": [781, 583, 384, 181]}, "third": {"300 K": [732, 533, 335, 138], "600 K": [783, 584, 386, 186], "900 K": [796, 598, 399, 196]}}, "conductivity_over_relaxation_time_1e18_per_ohm_m_s": {"300 K": [0.0045, 0.045, 0.45, 4.0], "600 K": [0.0033, 0.033, 0.33, 3.0], "900 K": [0.0026, 0.026, 0.26, 2.3]}, "conductivity_over_relaxation_time_by_axis_1e18_per_ohm_m_s": {"best conducting": {"300 K": [0.012, 0.12, 1.2, 11], "600 K": [0.0088, 0.088, 0.87, 8.0], "900 K": [0.0068, 0.068, 0.67, 6.2]}, "second": {"300 K": [0.0015, 0.015, 0.15, 1.2], "600 K": [0.00099, 0.0099, 0.098, 0.86], "900 K": [0.00075, 0.0075, 0.074, 0.67]}, "third": {"300 K": [0.00035, 0.0035, 0.034, 0.29], "600 K": [0.00026, 0.0026, 0.025, 0.23], "900 K": [0.00021, 0.0021, 0.021, 0.2]}}, "fermi_level_below_the_valence_band_top_eV": {"300 K": [-0.17, -0.11, -0.05, 0.02], "600 K": [-0.38, -0.27, -0.15, -0.01], "900 K": [-0.61, -0.43, -0.25, -0.06]}, "conductivity_mass_in_electron_masses": {"300 K": [6.2, 6.3, 6.3, 7.0], "600 K": [8.4, 8.4, 8.5, 9.3], "900 K": [11, 11, 11, 12]}, "seebeck_mass_in_electron_masses": {"300 K": [6.9, 6.9, 6.8, 5.9], "600 K": [4.4, 4.4, 4.3, 3.7], "900 K": [3.1, 3.1, 3.1, 2.6]}, "highest_power_factor_over_relaxation_time_1e10_W_per_m_K2_s": {"300 K": 9.2, "600 K": 9.1, "900 K": 7.6}, "doping_at_that_power_factor_per_cm3": {"300 K": 6e+20, "600 K": 8e+20, "900 K": 8e+20}, "seebeck_coefficient_at_that_power_factor_microvolt_per_K": {"300 K": 186, "600 K": 196, "900 K": 203}, "gap_of_these_bands_eV": 4.71}, "ground_state": {"method": "r²SCAN", "program": "dft", "energy_above_hull_meV_per_atom": 137, "magnetic_order": "none"}, "notes_on_the_results": {"notes": ["The holes are so heavy that they may hop rather than move in bands, which the calculation assumes.", "The bands are r²SCAN's, corrected by a fit to HSE06's own levels at 46 k-points. Near the edges the fit misses a point that is left out of it by about 3 meV, on average.", "The bands have a gap of 4.71 eV, against a gap of 3.68 eV in r²SCAN with spin–orbit coupling.", "Within 0.3 eV of their top, the valence bands have maxima at the zone-boundary point k = (0, 0.5, 0) (one valley). Here k is in the reciprocal axes of the conventional cell. Valleys with a barrier of under 15 meV between them count as one.", "The values without an axis are for grains of all orientations side by side. In so low a symmetry the axes are the conductivity's principal ones, which are found anew at each doping and temperature. It can conduct under 5% as well along the third as it does at best, so the coefficient there is of little use."]}, "run_times": {"this_property": ["r²SCAN+SOC single point with band energies, 5 runs (12 atoms, 60 k-points): from 19 s (bands at 10 k-points) to 72 s (bands at 109 k-points) on 16 vCPUs (Intel Xeon), summing to 4.2 min.", "Gaussian-process model of a hybrid's correction to the bands, 3 runs: 2 to 6 s each on 4 vCPUs (AMD EPYC), summing to 10 s.", "HSE06+SOC single point with band energies, 2 runs (12 atoms, 18 k-points, light settings): 3.3 min (bands at 16 k-points) and 4.5 min (bands at 20 k-points) on 16 vCPUs (Intel Xeon).", "BoltzTraP2, band interpolation and Boltzmann transport (12 atoms, 22 bands, 350 irreducible k-points): 7 s on 4 vCPUs (AMD EPYC).", "BoltzTraP2, band interpolation and search for valleys (12 atoms, 22 bands, 350 irreducible k-points): 3 s on 4 vCPUs (AMD EPYC).", "Together these used 3.2 vCPU-hours."]}}